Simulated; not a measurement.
{"formula": "Tl2SrZrSe4", "space_group": "P2/m", "property": "effective masses", "method": {"name": "r²SCAN+rVV10 without spin–orbit coupling or phonons, as the bare bands' conductivity masses, averaged over each edge's carriers at 300 K", "program": "The DFT code and BoltzTraP2 26.3.1"}, "notes": ["A carrier's mass is the harmonic mean over directions.", "The distance to the next band is the least at one k-point, among the states within 0.1 eV of the edge.", "Spin–orbit coupling on its heavy atoms can change the masses markedly.", "Coordinates of k are in the reciprocal axes of the conventional cell."], "caution": "Some of these results are doubtful; see the notes after them.", "structure": {"cell": {"a": 7.346, "b": 4.104, "c": 7.926, "beta": 106.73}, "sites": [["Tl", "1a", 0, 0, 0], ["Tl", "1e", 0.5, 0.5, 0], ["Sr", "1f", 0, 0.5, 0.5], ["Zr", "1g", 0.5, 0, 0.5], ["Se", "2m", 0.2725, 0, 0.711], ["Se", "2n", 0.2928, 0.5, 0.2974]], "relaxed_in": "r²SCAN+rVV10", "starting_structure": "a calculated one from the Alexandria database"}, "values": {"electron_mass_mₑ": 0.78, "electron_masses_by_direction_mₑ": {"along b": 0.27, "at 3° from the normal to the bc plane": 12, "at 3° from c": 31}, "electron_density_of_states_mass_mₑ": 2.6, "effective_density_of_conduction_states_at_300_K_per_cm3": 1e+20, "conduction_bottom_at": "zone-boundary point k = (0, 0, 0.5)", "distance_to_the_next_conduction_band_eV": 0.77, "hole_mass_mₑ": 0.26, "hole_masses_by_direction_mₑ": {"at 7° from c": 0.15, "along b": 0.42, "at 7° from the normal to the bc plane": 0.45}, "hole_density_of_states_mass_mₑ": 0.29, "effective_density_of_valence_states_at_300_K_per_cm3": 3.9e+18, "valence_top_at": "zone-boundary point k = (0, 0, 0.5)", "distance_to_the_next_valence_band_eV": 1.01}, "ground_state": {"method": "r²SCAN+rVV10", "program": "dft", "energy_above_hull_meV_per_atom": 55, "magnetic_order": "none"}, "notes_on_the_results": {"notes": ["The gap of these bands, 0.23 eV, is well under HSE06's with spin–orbit coupling, 0.51, so a light band's mass is probably too light.", "The remaining notes are on the crystal's structure and ground state.", "In r²SCAN+rVV10, a gap as narrow as this crystal's is often half the real one, or less."], "on_the_method": {"known_error": "These bands' gap is far from HSE06's, which our tests don't cover, and a light band's mass can then be off by a factor of two or more."}}, "run_times": {"this_property": ["r²SCAN+rVV10 single point with band energies, 5 runs (8 atoms, 100 k-points): from 10 s (bands at 74 k-points) to 19 s (bands at 221 k-points) on 16 vCPUs (Intel Xeon), summing to 68 s.", "r²SCAN+rVV10 single point with band energies (8 atoms, 100 k-points, bands at 26 k-points): 22 s on 4 vCPUs (Intel Xeon).", "BoltzTraP2, band interpolation and Boltzmann transport (8 atoms, 3 bands, 543 irreducible k-points): 23 s on 4 vCPUs (Intel Xeon).", "Together these used 21 vCPU-minutes."]}}